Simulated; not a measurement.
{"formula": "Mg2Al2S5", "space_group": "P-3m1", "property": "large polarons", "method": {"name": "r²SCAN+rVV10, by Fröhlich's model and Feynman's solution of it, from the band masses, the Born charges and the vibrations at Γ, with the response to a field in r²SCAN", "program": "dft", "known_error": "In our tests on six simple semiconductors and halides, the electrons' coupling lay within 20% of the value that follows from measurements in five (listed by Devreese, arXiv:cond-mat/0004497) and was half of it in CuCl (whose measured phonon we took from memory), and holes, edges of d or f bands and compounds of Pb, Bi or Po weren't tested."}, "notes": ["Masses are in electron masses, at the polar phonons' energy from each band edge, and α is the Fröhlich coupling. The model leaves out short-range forces, which can trap a carrier whatever its α.", "The remaining notes are on the crystal's structure and ground state.", "The gap in r²SCAN+rVV10 is typically 20 to 30% too narrow, by our tests."], "structure": {"cell": {"a": 3.683, "c": 15.205}, "sites": [["Mg", "2d", "1/3", "2/3", 0.0992], ["Al", "2d", "1/3", "2/3", 0.6692], ["S", "1a", 0, 0, 0], ["S", "2d", "1/3", "2/3", 0.3934], ["S", "2d", "1/3", "2/3", 0.811]], "relaxed_in": "r²SCAN+rVV10", "starting_structure": "a calculated one, made by putting other elements into a structure from the Materials Project or the Crystallography Open Database and relaxing it with the learned potential PET-OMat"}, "values": {"electron_frohlich_coupling": 1.27, "electron_polaron_binding_meV": 63, "electron_polaron_mass_m_e": 0.61, "hole_frohlich_coupling": null, "hole_polaron_binding_meV": null, "hole_polaron_mass_m_e": null, "mean_longitudinal_polar_phonon_meV": 49}, "ground_state": {"method": "r²SCAN+rVV10", "program": "dft", "energy_above_hull_meV_per_atom": 29, "magnetic_order": "none"}, "notes_on_the_results": {"notes": ["ε∞ is 4.58 and ε₀ is 8.62, and 1/ε∞ − 1/ε₀, as a mean over directions, is 0.101. The longitudinal polar modes that screen most lie between 37 and 71 meV.", "Electrons, at L: the conductivity mass is 0.45, and α uses ⟨√m⟩² = 0.56. Summed over the polar modes, α is 1.27, and with a mean phonon of 49 meV the length √(ħ/2mω) is 11.8 Å. The polaron is bound by 63.1 meV, and its mass is 0.61. With the band's anisotropy, the coupling is taken to add to the polaron's mass as α = 1.64 would in a round band. By direction and band, the masses run from about 0.21 to 1.9 or more, so one mass stands for them only roughly.", "Holes, at Γ: their bands are flat in some direction, so they have no mass, and the model doesn't apply."]}, "run_times": {"this_property": ["r²SCAN+rVV10 finite-difference Γ-point phonons with their ground state (9 atoms, 144 k-points): 20 s on 16 vCPUs (AMD EPYC).", "r²SCAN DFPT permittivity and Born charges with their ground state (9 atoms, 144 k-points, further k-points of its own for the field's response): 79 s on 4 vCPUs (AMD EPYC 7R43).", "r²SCAN+rVV10 single point with band energies, 2 runs (9 atoms, 72 k-points): 6 s (bands at 56 k-points) and 10 s (bands at 98 k-points) on 4 vCPUs.", "Together these used 12 vCPU-minutes."]}}